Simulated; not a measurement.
{"step": "CF3C(O)O* → CF3* + CO2*", "face": "Ir(211)", "about": "Part of a network of reactions for the thermal atomic layer deposition of Ir on itself. The slab was cut from the crystal at rev-vdW-DF2's lattice (a = 3.859 Å), and is 8.5 Å thick, with its lowest 50% of atoms held. It has (111) terraces three atoms wide, between (100) steps. In rev-vdW-DF2's tests of this slab with Cl, CO and an adatom, a finer k-mesh than the energies' moved an energy of adsorption by up to 0.008 eV (0.4%), a wider cell (where the site was the same) by 0.009 eV (0.5%), and more held layers by 0.02 eV (1.2%), where the percentages are of those energies' mean size.", "method": "Plane-wave PAW DFT in our DFT code. rev-vdW-DF2 made the structures and vibrations, from starts that learned potentials proposed, and r²SCAN+rVV10, optB88-vdW and RPBE are single points on those structures. optB88-vdW is close kin to rev-vdW-DF2, so their agreement shows little, and RPBE has no dispersion, so it binds large fragments too weakly. A star marks what is adsorbed. Each fragment is alone in its cell on a clean face, where a film that grows is crowded and rough. Energies are electronic, with no zero-point energy unless they say so. The slab is Ir72, with its lowest 36 atoms held, in a cell of 1.09 nm² by 27.5 Å, with a dipole correction. Its k-mesh is 2×2 shifted for structures and 3×3 shifted for energies, which are extrapolated from a Gaussian smearing of 0.2 eV. Each energy had a search for lower electronic states. rev-vdW-DF2's also tested for a magnet, and the other methods have spin only where it found one. Wavenumbers are with the slab held still, so by the reduced mass the stretch of a bond to one of its atoms is too low, by up to about half where that atom is much the lighter. Reactants and products are each at their lowest found, and apart, from runs that aren't among those timed here. Atoms count as bonded within 1.22 times the sum of their covalent radii plus 0.1 Å, and hollows of different stacking aren't told apart.", "search": "The learned potential PET-MAD began 18 scans and 40 guesses with the bonds half made, and refined the lowest, which it also tried at 24 other places. Another learned potential climbed from 32 copies of the lowest tops. DFT tried 2 of the lowest paths, and a lower one may exist. Moves between sites and conformers are taken to be faster than the step. One calculator jumped between all these structures, which is the likely cause of any warning on its trajectory's energy.", "known_errors": ["Against 15 barriers of small molecules on Ru, Rh, Ir and NiAl, derived from measurements (three are those of functionals that match molecular beams, one of them RPBE), the mean absolute error was 0.41 eV (46% of the mean size) in rev-vdW-DF2, 0.50 (55%) in r²SCAN+rVV10, 0.35 (39%) in optB88-vdW and 0.16 (18%) in RPBE. On average rev-vdW-DF2 put the 7 from the gas 0.56 eV (77%) too low, the 5 splittings on the surface 0.29 eV (31%) too low and the 3 recombinations 0.28 eV (22%) too high. In rev-vdW-DF2, 29 differences between them of over 0.2 eV (0.87 on average) were 58% off, and 86% had the right sign. So rev-vdW-DF2 missed our pass mark (0.2 eV and 25%, with differences under 50% off and 85% right in sign). RPBE met it. Trends between faces are barely tested. No measured case had a halogen, a precursor or a large ligand, or was on Mo or a silicide.", "A random 162 steps were searched again on PET-MAD alone, about three times as hard and from another seed. In rev-vdW-DF2 its top was over 0.1 eV lower (about 14% of a typical barrier) in 24, and that much higher in 11. Only 10 of the lower ones were converged saddles that lead to the products, and those were at most 0.5 eV lower.", "As a test of the program alone, VASP made r²SCAN+rVV10 single points on the same structures for 1099 steps of smaller fragments without spin. Its barriers differed from our DFT code's by a mean 0.004 eV (0.6% of their mean size), and by at most 0.03."], "outcome": "The top is a saddle that was converged on DFT's forces, with a negative curvature along its mode. DFT relaxations from its two sides gave the structures before and after it. Those could stop at 0.05 eV/Å, so either may be a shelf and no true minimum.", "top_above_the_reactants_eV": {"rev-vdW-DF2": 2.11, "r²SCAN+rVV10": 2.19, "optB88-vdW": 2.09, "RPBE": 2.35, "range": "0.26 eV, 12% of their mean size (0.10 eV without RPBE)"}, "reaction_energy_eV": {"rev-vdW-DF2": 0.0, "r²SCAN+rVV10": -0.04, "optB88-vdW": -0.01, "RPBE": 0.11, "range": "0.15 eV, of values near zero (0.04 eV without RPBE)", "signs": "differ, but only by RPBE's"}, "rates": {"about": "By transition-state theory, at kT/h over the highest in free energy of the top and the two sides, with no tunnelling, diffusion or count of equivalent paths. Where two fragments meet, a constant is per site, and is to be multiplied by both coverages. The adsorbate's atoms vibrate harmonically on a rigid slab, with imaginary modes and those under 50 cm⁻¹ raised to that, which understates the entropy of what is loosely bound.", "°C": [200, 300, 400], "forward": {"rev-vdW-DF2_zero_point_change_to_the_top_eV": -0.11, "rev-vdW-DF2_prefactor_over_the_top_at_300_°C_per_s": "1.2e+13", "log10_rate_constant_per_s": {"rev-vdW-DF2": [-8.3, -4.5, -1.8], "r²SCAN+rVV10": [-9.1, -5.2, -2.4], "optB88-vdW": [-8.1, -4.3, -1.7], "RPBE": [-10.8, -6.6, -3.6], "range": [2.7, 2.3, 1.9], "range_without_RPBE": [1.0, 0.9, 0.7]}}, "backward": {"rev-vdW-DF2_zero_point_change_to_the_top_eV": 0.0, "rev-vdW-DF2_prefactor_over_the_top_at_300_°C_per_s": "1.2e+12", "log10_rate_constant_per_s": {"rev-vdW-DF2": [-10.4, -6.5, -3.7], "r²SCAN+rVV10": [-11.6, -7.5, -4.6], "optB88-vdW": [-10.4, -6.5, -3.7], "RPBE": [-11.8, -7.6, -4.7], "range": [1.4, 1.1, 1.0], "range_without_RPBE": [1.2, 1.0, 0.9]}}}, "in_rev-vdW-DF2": {"apart": {"CF3C(O)O*": "O to 1 Ir (×2)", "CF3*": "C to 1 Ir", "CO2*": "C to 1 Ir; O to 1 Ir"}, "along_the_path": {"before": {"eV_against_the_top_on_the_structures_mesh": -1.43, "parting_C2–C4_Å": 1.55, "bonded": "O to 1 Ir (×2); C to 1 Ir"}, "top": {"eV_against_the_top_on_the_structures_mesh": 0.0, "parting_C2–C4_Å": 1.95, "bonded": "C to 1 Ir; O to 1 Ir"}, "after": {"eV_against_the_top_on_the_structures_mesh": -1.49, "parting_C2–C4_Å": 2.69, "bonded": "C to 1 Ir (×2); O to 1 Ir"}}, "at_the_top": {"bonds_to_the_slab_Å": {"C2–Ir(s)": [2.15], "O3–Ir(s)": [2.01]}, "own_bonds_Å": {"O1–C2": 1.22, "C2–O3": 1.34, "C4–F5": 1.35, "C4–F6": 1.35, "C4–F7": 1.35}, "bader_charge_e": -0.71, "bader_charges_e": {"O1": -1.05, "C2": 1.45, "O3": -0.96, "C4": 1.73, "F5": -0.63, "F6": -0.63, "F7": -0.6}, "work_function_eV": {"clean": 5.53, "with_it": 6.11}, "d_band_centre_of_the_bonded_atoms_when_clean_eV": -1.9, "largest_move_of_a_slab_atom_Å": 0.06, "wavenumbers_cm-1": "310i 29 42 59 123 126 170 200 231 330 369 423 520 536 672 689 904 938 1057 1084 1580", "structure_Å": "O1 0.00 0.00 2.12; C2 -1.10 -0.39 1.77; O3 -2.24 0.30 1.79; C4 -1.48 -2.08 2.67; F5 -2.54 -2.87 2.40; F6 -0.38 -2.85 2.82; F7 -1.73 -1.49 3.85; Ir(s) -1.08 -1.69 0.06; Ir(s) -3.21 0.03 0.05"}}, "run_times": ["a search for a fragment's poses with the learned potential PET-MAD (79 atoms): 888 s on 16 vCPUs (AMD EPYC).", "a search for a step's saddles with the learned potential PET-MAD (79 atoms): 1,373 s on 16 vCPUs (Intel Xeon).", "rev-vdW-DF2 search for a saddle and its ends in our DFT code, with the learned potential PET-MAD choosing the steps (79 atoms): 839 s on 16 vCPUs (Intel Xeon).", "rev-vdW-DF2 relaxation of a slab in our DFT code (72 atoms): 37 s on 16 vCPUs (AMD EPYC).", "rev-vdW-DF2 single point on a slab in our DFT code, with a search for lower electronic states, 3 runs (72 to 79 atoms): 43 to 813 s each on 16 vCPUs (AMD EPYC, Intel Xeon).", "r²SCAN+rVV10 single point on a slab in our DFT code, with a search for lower electronic states, 2 runs (72 to 79 atoms): 302 to 416 s each on 16 vCPUs (AMD EPYC, Intel Xeon).", "optB88-vdW single point on a slab in our DFT code, with a search for lower electronic states, 2 runs (72 to 79 atoms): 76 to 84 s each on 16 vCPUs (AMD EPYC).", "RPBE single point on a slab in our DFT code, with a search for lower electronic states, 2 runs (72 to 79 atoms): 51 to 53 s each on 16 vCPUs (AMD EPYC).", "searches for saddles and their ends with a learned potential, and not DFT (79 atoms): 8 s on one shared H100.", "rev-vdW-DF2 force constants of an adsorbate by finite differences in our DFT code, 2 runs (79 atoms): 434 to 769 s each on 16 vCPUs (Intel Xeon)."]}